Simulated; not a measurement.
{"formula": "AgMnS2", "space_group": "C2/m", "property": "electric field gradients and quadrupole couplings", "method": {"name": "r²SCAN", "program": "dft", "known_error": "In our tests on 74 crystals, none a known magnet or with a U, 83 quadrupole couplings lay typically 10% from the measured ones, but small ones can be far off, and in four salts with nearly degenerate d orbitals Fe's Mössbauer splittings were mostly 1.6 to 3 times too large."}, "notes": ["The gradients are for atoms at rest. Vzz is the tensor's principal value of largest size. A coupling is the size of eQVzz/h, for the isotope's tabulated quadrupole moment Q (Stone, IAEA, INDC(NDS)-0833, 2021).", "The gradients are those of the magnetic state, whose order, uneven filling of the orbitals or slight distortion can give a site a gradient or an asymmetry that the structure's symmetry forbids. Where it makes a site's atoms differ, the largest is given. An NQR line leaves out the hyperfine field of that order, which would split it.", "The remaining notes are on the crystal's structure and ground state.", "Without a U, r²SCAN can turn an insulating sulfide or selenide with moments into a metal, as r²SCAN did GaV₄S₈ in our tests, though most such metals had no gap in HSE06 either.", "r²SCAN can give a metal moments that are too large, or that the real one lacks, and can choose the wrong order."], "caution": "Some of these results are doubtful; see the notes after them.", "structure": {"cell": {"a": 5.976, "b": 3.658, "c": 7.672, "beta": 110.24}, "sites": [["Ag", "2a", 0, 0, 0], ["Mn", "2c", 0, 0, 0.5], ["S", "4i", 0.2463, 0, 0.3174]], "relaxed_in": "r²SCAN", "starting_structure": "a calculated one from the Alexandria database"}, "values": {"sites": {"Ag": {"Vzz_1e21_V_per_m2": -19.7, "asymmetry": 0.04}, "Mn": {"Vzz_1e21_V_per_m2": -0.78, "asymmetry": 0.74, "Vzz_axis": "along b", "isotope": "55Mn", "quadrupole_coupling_size_MHz": 6.24, "highest_NQR_line_MHz": 1.72}, "S": {"Vzz_1e21_V_per_m2": 3.11, "asymmetry": 0.02, "isotope": "33S", "quadrupole_coupling_size_MHz": 5.23, "highest_NQR_line_MHz": 2.61}}}, "ground_state": {"method": "r²SCAN", "program": "dft", "energy_above_hull_meV_per_atom": 28, "magnetic_order": "antiferromagnetic"}, "notes_on_the_results": {"notes": ["By Löwdin's projections, Mn's d orbitals hold 5.35 electrons, and dxy + dx²−y² − (dxz + dyz)/2 − dz² is −0.07, with z along the axis of Vzz. These counts move charge from anions to cations, so they compare only between sites with like neighbours, and to about 0.03 electron. A positive imbalance makes Vzz more positive, but uneven p orbitals, which aren't counted, often outweigh it.", "At Ag and S, a coarser mesh of k-points may change the gradient by up to a quarter, or by 0.04 × 10²¹ V/m² where it is small.", "The remaining notes are on the crystal's structure and ground state.", "The crystal's relaxation began in space group R-3m with 4 atoms in the primitive cell, and didn't keep that symmetry.", "The pattern of the opposed spins is in doubt, since the order that was lowest in rougher runs seems to lack a change of structure by which the ground state gained.", "Against the structure on which the magnetic orders were first compared, the lowest one's relaxation strains the crystal by up to 11.9% and shifts atoms by up to 0.22 Å."]}, "run_times": {"this_property": ["r²SCAN single point with electric field gradients, 2 runs (8 atoms, spin-polarised): 49 s (1,152 k-points) and 1.8 min (2,574 k-points) on 16 vCPUs (AMD EPYC).", "r²SCAN single point (8 atoms, 1,600 k-points, spin-polarised): 3.5 min on 16 vCPUs (Intel Xeon).", "Together these used 97 vCPU-minutes."]}}